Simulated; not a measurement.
{"formula": "ScMn6Si6", "space_group": "P6/mmm", "property": "Bader charges", "method": {"name": "r²SCAN, with Bader's analysis of the density", "program": "our DFT code", "known_error": "In our tests on over 100 crystals, our DFT code's and VASP's mean charges of an element differed by 0.01 e in the median, and by about 0.3 e at most, in perchlorates, where our DFT code's match a calculation with all the electrons."}, "notes": ["Sites are numbered by element in the order of the structure's list, and are given only where an element's atoms differ by 0.05 e or more.", "A Bader charge is not an oxidation state: in a salt it's usually smaller, and in an alloy it also counts how the atoms share the space.", "Our own script averages the atoms' charges, and gives any maximum of the density on a bond between two like atoms of a non-metal or metalloid to those atoms.", "Electrons between the atoms, as in an electride, count as an atom's unless the density has a maximum there.", "The remaining notes are on the crystal's structure and ground state.", "r²SCAN can give a metal moments that are too large, or that the real one lacks, and can choose the wrong order."], "structure": {"cell": {"a": 4.992, "c": 7.818}, "sites": [["Sc", "1a", 0, 0, 0], ["Mn", "6i", 0.5, 0, 0.2502], ["Si", "2c", "1/3", "2/3", 0], ["Si", "2d", "1/3", "2/3", 0.5], ["Si", "2e", 0, 0, 0.3452]], "relaxed_in": "r²SCAN", "starting_structure": "a calculated one, made by putting other elements into a structure from the Materials Project or the Crystallography Open Database and relaxing it with the learned potential PET-OMat"}, "values": {"mean_charges_e": {"Sc": 1.58, "Mn": 0.14, "Si": -0.4}, "charges_of_unlike_sites_e": {"Si1": -0.69, "Si2": -0.14, "Si3": -0.37}, "mean_basin_volumes_Å3": {"Sc": 10.2, "Mn": 11.2, "Si": 15.2}}, "ground_state": {"method": "r²SCAN", "program": "our DFT code", "energy_above_hull_meV_per_atom": 2, "magnetic_order": "antiferromagnetic"}, "run_times": {"this_property": ["Our DFT code, r²SCAN single point with Bader charges (26 atoms, 400 k-points, spin-polarised): 43 s on 16 vCPUs (AMD EPYC)."]}}